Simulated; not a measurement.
{"property": "capture of carriers at a defect's level", "host": "zinc-blende GaAs", "formula": "GaAs", "space_group": "F-43m", "defect": "C on a site of As next to a vacancy of As", "symbol": "C_As–v_As", "level": "(-1/-2)", "series": ["Capture at the levels of C_As–v_As in zinc-blende GaAs", "Capture at the (-1/-2) level of C_As in zinc-blende GaAs, alone and with a neighbouring defect", "Capture at the (-1/-2) level of v_As in zinc-blende GaAs, alone and with a neighbouring defect"], "method": "Every value is calculated by DFT, and not measured, in our plane-wave PAW DFT code. Each is under its method's name: the screened hybrid HSE06; DD-r²SCAN, which is r²SCAN with a share of 1/ε∞ = 0.086 of unscreened exact exchange; the middle-range hybrid HISS; or plain r²SCAN, whose gap is too narrow. The cell has 216 sites, on r²SCAN's lattice, with one mean-value k-point and smooth cutoffs centred on 390 eV (HSE06, DD-r²SCAN, HISS and r²SCAN). The defect's runs and the band edges take large frozen cores for As. Each charge's start came from a search of many sites, shapes and spins in r²SCAN and HSE06, on an earlier build. HSE06 relaxed those starts. To find two states that a downhill path joins, one charge's structure is then given the other charge and relaxed. Each method relaxed both states at those spins, and followed each along the line through the minima, with closed shells kept unpolarised. Lower electronic states were searched for at both minima's structures, and not at the other points. The points take a looser SCF tolerance than the default, which moved a test's energy by under 0.2 meV. Where the carrier leaves its orbital on the defect, the difference of the two curves is extended as a straight line. Levels have Kumagai and Oba's correction (Phys. Rev. B 89, 195205), and count from that method's own band edges. The ions beyond the cell are added, as a second vibration that a point charge displaces, to the relaxation energies, Huang–Rhys factors, light, barriers and cross-sections. Cross-sections follow Alkauskas, Yan and Van de Walle (Phys. Rev. B 90, 075202), on each method's anharmonic curves. All take HSE06's electron–phonon coupling with the bands within 26 meV of the edge, uncorrected for the cell's charge, and a point charge's Sommerfeld factor at HSE06's harmonic mean mass. That analysis is by our own code. There is no spin–orbit coupling, dispersion term, vibrational entropy or narrowing of the gap by vibrations.", "lab_check": {"result": "This kind missed most of the marks that were set before it was compared with measurements. Only its levels passed. The figures are HSE06's, mostly for Si, Ge and GaN, and no gate oxide or silicon nitride was checked.", "levels": "Passed in HSE06 and DD-r²SCAN, and missed in the other two. 55 of 57 were found, and missed by 0.13 eV on average (10% of the gap), and by up to 0.67. DD-r²SCAN's missed by 0.13, HISS's by 0.18 and r²SCAN's by 0.28. Differences within a host missed by 0.14 eV, which is 90% of their mean size, though those over 0.2 eV had the right sign in 93% of pairs. The only three in oxides (Ga₂O₃ and ZnO) were all about 0.4 eV too shallow (34 to 71% of their depth). HSE06's gaps of GaN and AlN are 8% too narrow, and the other hybrids' 5 to 16% too wide. Oxides' gaps may be further off.", "relaxation_energies": "Missed. 20 were too large by 0.17 eV on average (53% of the measured mean), as an offset and not a factor, and the other hybrids' were larger still. In GaN about 0.07 eV of that comes from how the measured ones are defined. Changes within a host were good to 28%, and those over 0.1 eV had the right sign in 96% of pairs. Ten phonon energies were 37% too low, largely as they leave out the ions beyond the cell.", "light": "Missed. All 16 energies were too low, by 0.45 eV on average (17%; DD-r²SCAN's missed by 12% and HISS's by 11%) and by up to 1.3 in ZnO, though changes over 0.2 eV within a host all had the right sign. Ten widths in GaN were within 11% on average, but their order was unreliable.", "cross_sections": "Missed badly. 30 of 44 got a value. The 16 that release under three times their relaxation energy were off by a median factor of 10, and by up to 10⁵. The other 14 were off by a median factor of about 6,000, and by up to 10¹⁰ or more, nearly all too low, as were all 7 at attractive centres.", "barriers": "Missed. The cross-sections' own had a value for only 11, which missed by 0.02 eV on average, or as much as their size. Of the 16 classical barriers on the curves, 8 were under 0.1 eV, and the rest were 0.12 to 2.3 eV. So a high barrier or a small cross-section here doesn't show that the real capture is slow."}, "known_error": "A random sample, of 69 levels of 25 defects, was repeated in HSE06 in a cell about twice as large, at one k-point. In gaps over 2 eV the levels moved by 0.3% of the gap on average, the relaxation energies by 1.5% of their mean and the barriers by 5% of theirs. In narrower gaps those were 1.3%, 7% and 27%, the last mostly in a few cases. Cross-sections typically moved under twofold, but at worst by over 10⁵ (in Ge). By the later, fuller set of those repeats, about one in nine distances between the minima, and one in seven Huang–Rhys factors, moved by 10% or more. Searching 26 crossings in all coordinates changed their barriers by about 20% of their mean, and lowered 5 by over 0.1 eV. In a small cell, VASP's HSE06 repeated 172 sums of the two relaxation energies to 0.3% of their mean in the wider gaps, and to 0.5% in the narrower. In one more it ended in another electronic state, and was 55% higher. A barrier that rests on an extended curve is rough. Searching 61 defects again, with three times the random moves, found a lower state at 7 of their 183 stable charges (4%).", "definitions": "Q is the mass-weighted distance along the straight line from the higher charge's minimum (x = 0) to the lower's (x = 1). A charge's relaxation energy is its energy at the other's structure above its own minimum. Its phonon energy is from the cell's curvature along Q about that minimum, and its Huang–Rhys factor counts the phonons in its relaxation. A barrier on the curves is the least classical energy at which the two states meet, with the carrier at its band's edge. Tunnelling or a crossing off the line can make a real activation energy far lower, and a repulsive centre's field adds to it. Marcus's is (released − λ)²/4λ, for the mean relaxation energy λ, where the two are within twofold. A capture is inverted if it releases more than the final charge's relaxation energy. Light's energies are vertical ones, between the level and that band's edge. They're given where they lie in the gap and both charges keep the carrier on the defect, and don't show that it glows. A width is at half height, for a Gaussian. It takes one vibration along the line for all those in the cell, and so is narrower than they would give wherever soft and stiff ones both take part. A cross-section is for direct capture by many phonons alone, into one final structure, and is the coefficient over √(3kT/m), with the density-of-states mass. It leaves out capture through excited or hydrogen-like states, other vibrations, Auger capture and light, so a real one can be far larger. The carrier is taken to be in its band, though many oxides trap holes by themselves. A host's atom between the sites, with an empty site beside it, has sometimes just swung aside by about 1 Å, with its bonds whole. A small v is a vacancy.", "notes_with_values_in_HSE06_unless_they_name_another_method": ["Some of these results are doubtful; see the notes after them."], "band_gap_eV": {"HSE06": 1.35, "DD-r²SCAN": 1.35, "HISS": 1.72, "r²SCAN": 0.96}, "level_above_valence_band_eV": {"HSE06": 1.13, "DD-r²SCAN": 1.18, "HISS": 1.45, "r²SCAN": 0.93}, "distance_between_the_minima_u½Å": {"HSE06": 9.86, "DD-r²SCAN": 9.87, "HISS": 9.97, "r²SCAN": 9.73}, "longest_move_of_an_atom_Å": {"HSE06": 0.7, "DD-r²SCAN": 0.71, "HISS": 0.72, "r²SCAN": 0.7}, "part_of_each_relaxation_energy_from_ions_beyond_the_cell_eV": 0.01, "states": [{"charge": -1, "net_spin_μB": 1, "structure_in_HSE06": "One C lies on a 4-fold site of As, with 4 Ga at 1.98 to 2.07 Å. A 4-fold site of As is empty, 4.08 Å from the C. Of the host's other atoms, these have drawn together: Ga–Ga from 4.01 to 2.84 Å.", "relaxation_energy_eV": {"HSE06": 0.68, "DD-r²SCAN": 0.71, "HISS": 0.91, "r²SCAN": 0.6}, "phonon_energy_meV": {"HSE06": 10, "DD-r²SCAN": 11, "HISS": 12, "r²SCAN": 10}, "Huang_Rhys_factor": {"HSE06": 64.0, "DD-r²SCAN": 64.0, "HISS": 76.0, "r²SCAN": 56.0}}, {"charge": -2, "net_spin_μB": 0, "structure_in_HSE06": "One C lies on a 4-fold site of As, with 4 Ga at 2.03 to 2.04 Å. A 4-fold site of As is empty, 4.04 Å from the C. Of the host's other atoms, these have drawn together: Ga–Ga from 4.01 to 2.86 Å and Ga–Ga from 4.01 to 2.79 Å.", "relaxation_energy_eV": {"HSE06": 0.44, "DD-r²SCAN": 0.42, "HISS": 0.45, "r²SCAN": 0.38}, "phonon_energy_meV": {"HSE06": 13, "DD-r²SCAN": 12, "HISS": 13, "r²SCAN": 12}, "Huang_Rhys_factor": {"HSE06": 34.0, "DD-r²SCAN": 34.0, "HISS": 35.0, "r²SCAN": 32.0}}], "electron_capture": {"reaction": "C_As–v_As(-1) + e⁻ → C_As–v_As(-2)", "centre": "repulsive", "energy_released_eV": {"HSE06": 0.22, "DD-r²SCAN": 0.17, "HISS": 0.27, "r²SCAN": 0.03}, "barrier_on_the_curves_eV": {"HSE06": 0.07, "DD-r²SCAN": 0.1, "HISS": 0.05, "r²SCAN": 0.17}, "Marcus's_barrier_eV": {"HSE06": 0.05, "DD-r²SCAN": 0.07, "r²SCAN": 0.11}, "absorbed_light_that_frees_the_carrier_eV": {"HSE06": 0.9, "DD-r²SCAN": 0.88, "HISS": 1.17, "r²SCAN": 0.62}, "direct_multiphonon_cross_section_at_300_K_cm²": {"HSE06": 4.2e-16, "DD-r²SCAN": 1.4e-16, "HISS": 1.1e-15, "r²SCAN": 6.5e-18}, "its_range_among_the_hybrids_in_decades": 0.9, "in_HSE06": {"coupling_eV_per_u½Å": 0.011, "coupling_taken_at": "C_As–v_As(-2)", "Sommerfeld_factor_at_300_K": 0.24, "coefficient_at_300_K_cm³_per_s": 2e-08, "cross_section_cm²": {"150 K": 3.1e-17, "450 K": 9e-16}, "its_activation_energy_near_300_K_eV": 0.06}}, "hole_capture": {"reaction": "C_As–v_As(-2) + h⁺ → C_As–v_As(-1)", "centre": "attractive", "energy_released_eV": {"HSE06": 1.13, "DD-r²SCAN": 1.18, "HISS": 1.45, "r²SCAN": 0.93}, "barrier_rests_on_an_extended_curve_in": "HSE06, DD-r²SCAN, HISS and r²SCAN", "barrier_on_the_curves_eV": {"HSE06": "0.3 to 0.6, by where the extension begins", "DD-r²SCAN": "0.3 to 0.8, by where the extension begins", "HISS": "0.4 to 0.6, by where the extension begins", "r²SCAN": "0.1 to 0.5, by where the extension begins"}, "Marcus's_barrier_eV": {"HSE06": 0.15, "DD-r²SCAN": 0.17, "r²SCAN": 0.1}, "emitted_light_eV": {"HSE06": 0.45, "DD-r²SCAN": 0.47, "HISS": 0.55, "r²SCAN": 0.33}, "its_width_at_0_K_eV": {"HSE06": 0.11, "HISS": 0.13}, "no_cross_section": "The curves give none."}, "agreement_between_methods": {"the_level_lies": {"in the gap's upper half": "HSE06, DD-r²SCAN, HISS and r²SCAN"}, "the_electron's_capture_is": {"not inverted": "HSE06, DD-r²SCAN, HISS and r²SCAN"}, "the_hole's_capture_is": {"inverted": "HSE06, DD-r²SCAN, HISS and r²SCAN"}, "range_of_λ_among_the_hybrids_as_percent_of_its_mean": 20}, "atoms_in_HSE06": {"orbital_that_takes_the_carrier": "By Löwdin's projections at x = 0.5 and one k-point, which can make like atoms differ, it has 29% on Ga7 (mostly p), 8% on Ga2 (mostly p), 6% on Ga1 (mostly p) and 6% on As1 (mostly p), and 12% on the half of the atoms that is furthest from the defect.", "bonds_and_near_distances_that_change_most_Å_from_-1_to_-2": ["Ga7–Ga2 4.221 → 2.862", "Ga3–Ga2 4.160 → 3.797", "Ga7–As4 2.492 → 2.825", "Ga1–Ga2 4.377 → 4.054", "As3–Ga2 2.474 → 2.700", "Ga7–Ga3 3.560 → 3.488", "Ga2–C1 1.975 → 2.042", "As2–Ga2 2.459 → 2.517", "Ga3–Ga1 2.841 → 2.788"], "shortest_distances_between_a_vacancy's_neighbours_Å": ["Ga–Ga 2.84 → 2.79 (4.01 in the perfect crystal)", "Ga–Ga 3.56 → 3.49 (4.01 in the perfect crystal)", "Ga–Ga 3.51 → 3.56 (4.01 in the perfect crystal)", "Ga–Ga 4.22 → 2.86 (4.01 in the perfect crystal)", "Ga–Ga 4.16 → 3.80 (4.01 in the perfect crystal)", "Ga–Ga 4.38 → 4.05 (4.01 in the perfect crystal)"], "columns": "atom | place at x = 0, in Å from the defect's middle | move to x = 1, in Å | moments at x = 0 and 1, in μB | Bader charges likewise", "nearest_atoms": ["C1 | 0.00 -1.45 -1.44 | 0.07 -0.01 0.07 | 0.00 0.00 | -1.49 -1.49", "Ga1 | -0.95 2.80 2.45 | -0.01 0.13 -0.03 | 0.05 0.00 | 0.55 0.56", "Ga2 | -1.39 -0.46 -0.44 | 0.49 0.10 0.50 | 0.01 0.00 | 0.94 0.80", "Ga3 | 1.04 2.81 0.42 | -0.04 0.09 0.03 | 0.06 0.00 | 0.56 0.57", "Ga4 | 1.17 -0.19 -2.55 | 0.02 -0.01 0.05 | 0.00 0.00 | 0.97 0.97", "Ga5 | 1.18 -2.59 -0.21 | 0.09 -0.06 -0.03 | 0.00 0.00 | 0.98 0.96", "Ga6 | -1.18 -2.64 -2.64 | 0.02 0.07 0.10 | 0.00 0.00 | 0.95 0.98", "Ga7 | 1.31 0.13 2.75 | -0.40 -0.21 -0.50 | 0.35 0.00 | 0.52 0.47", "As1 | 2.71 -1.39 1.38 | 0.06 -0.07 -0.03 | 0.06 0.00 | -0.81 -0.84", "As2 | -2.75 -1.40 1.38 | -0.01 -0.02 0.01 | 0.00 0.00 | -0.83 -0.82", "As3 | -2.75 1.39 -1.38 | 0.15 -0.07 0.17 | 0.00 0.00 | -0.84 -0.81", "As4 | 2.81 1.43 4.25 | -0.22 -0.10 -0.23 | 0.05 0.00 | -0.81 -0.78"]}, "curves_in_HSE06": {"columns": "x | Q in u½Å | the cell's energy in eV above its own minimum, of C_As–v_As(-1) | of C_As–v_As(-2). Brackets mark a point that the curve leaves out, as one charge's electrons are changing their state there or before it, and a dash one that wasn't obtained.", "points": ["-1.19 | -11.77 | 2.615 | (3.368)", "-0.91 | -8.93 | 1.418 | 2.168", "-0.62 | -6.14 | 0.626 | 1.312", "-0.35 | -3.48 | 0.185 | 0.784", "0.00 | 0.00 | 0.000 | 0.424", "0.17 | 1.64 | 0.033 | 0.331", "0.33 | 3.29 | 0.118 | 0.255", "0.50 | 4.93 | 0.236 | 0.181", "0.67 | 6.58 | 0.371 | 0.105", "0.83 | 8.22 | 0.513 | 0.035", "1.00 | 9.86 | 0.662 | 0.000", "1.36 | 13.42 | (1.278) | 0.425", "1.41 | 13.92 | (1.475) | 0.613", "1.55 | 15.32 | – | 1.472", "1.67 | 16.42 | – | 2.705"]}, "host_crystal": {"primitive_cell_Å": ["2.8340 -2.8341 0.0000", "-2.8340 0.0000 -2.8340", "2.8340 2.8341 0.0000"], "supercell_matrix": [[3, 6, 3], [3, 0, 3], [3, 0, -3]], "nearest_image_Å": 17, "means_over_directions_in_r²SCAN": {"optical_permittivity": 11.67, "static_permittivity": 13.6, "mean_longitudinal_optical_phonon_meV": 36}, "masses_of_one_band_and_valley_in_HSE06": {"electron": {"density_of_states": 0.061, "harmonic_mean": 0.061}, "hole": {"density_of_states": 0.58, "harmonic_mean": 0.13}}}, "notes_on_the_results": {"notes_with_values_in_HSE06_unless_they_name_another_method": ["C_As–v_As(-1) is never the lowest charge (a negative U), by at least 0.01 eV: 0 and -2 are equal at 1.13 eV from the valence band's edge.", "In the search for starts this pair at -2 lay above its separated parts at every Fermi level, so there it isn't bound, and would last only while they can't move.", "In HSE06, DD-r²SCAN, HISS and r²SCAN an atom moves by over 0.6 Å, so one straight vibration describes the change only roughly.", "In DD-r²SCAN and r²SCAN the range of the hole's barrier includes an extension from a point at which two orbitals seem to mix, which tends to be too high.", "In DD-r²SCAN and r²SCAN the curves leave out one or more points at or between the minima, from where the energy or slope breaks from their trend, so barriers beyond that are less sure.", "In this host bonds that should be equal can come out slightly unequal. "]}, "run_times": ["HSE06 relaxation and search for lower electronic states in our DFT code, 3 runs (215 atoms): 32 to 63 s each on one H100.", "HSE06 in our DFT code: both charges' relaxations, the points of both curves, and the searches for lower electronic states (215 atoms): 340 s on one H100.", "HSE06 relaxation of the perfect supercell, and band edges in the primitive cell, in our DFT code (216 atoms): 14 s on one H200.", "HSE06 electron–phonon couplings with the band edges in our DFT code (215 atoms): 322 s on one H100.", "DD-r²SCAN in our DFT code: both charges' relaxations, the points of both curves, and the searches for lower electronic states (215 atoms): 376 s on one H100.", "DD-r²SCAN relaxation of the perfect supercell, and band edges in the primitive cell, in our DFT code (216 atoms): 16 s on one H200.", "HISS in our DFT code: both charges' relaxations, the points of both curves, and the searches for lower electronic states (215 atoms): 525 s on one H100.", "HISS relaxation of the perfect supercell, and band edges in the primitive cell, in our DFT code (216 atoms): 31 s on one H200.", "r²SCAN in our DFT code: both charges' relaxations, the points of both curves, and the searches for lower electronic states (215 atoms): 2,653 s on 32 vCPUs (AMD EPYC 9755).", "r²SCAN relaxation of the perfect supercell, and band edges in the primitive cell, in our DFT code (216 atoms): 43 s on 32 vCPUs (Intel Xeon)."]}